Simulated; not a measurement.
{"formula": "GeO2", "space_group": "P6_222", "property": "spin–orbit splittings at the band edges", "method": {"name": "r²SCAN with spin–orbit coupling", "program": "dft", "known_error": "In our tests on 11 semiconductors with no atom heavier than tellurium, r²SCAN's split-off energies were typically 5% under the measured ones (in Carrier and Wei, arXiv:cond-mat/0403409), while its gaps are usually too narrow, and its spin splittings have had only one test against measurement (Sakano et al., arXiv:1205.3005)."}, "notes": ["The bands, and so the gap, were made self-consistent with spin–orbit coupling, with no atom moved.", "The remaining notes are on the crystal's structure and ground state.", "The gap in r²SCAN is typically 20 to 30% too narrow, by our tests."], "values": {"r²SCAN_gap_without_the_coupling_eV": 4.03, "r²SCAN_gap_with_the_coupling_eV": 4.03, "valence_top_at": "M", "conduction_bottom_at": "Γ", "valence_spin_splitting_meV": 0, "valence_spin_splitting_coefficient_α_eV_Å": "under 0.05", "conduction_spin_splitting_meV": 0, "conduction_spin_splitting_coefficient_α_eV_Å": "under 0.05"}, "measured": ["Measured on GeO2 (rutile, P42/mnm): band gap 4.68 eV.", "Measured on GeO2 (rutile, P42/mnm): band gap 4.6 eV."], "structure": {"cell": {"a": 5.369, "c": 5.888}, "sites": [["Ge", "3c", 0.5, 0, 0], ["O", "6j", 0.1994, 0.3988, 0.5]], "relaxed_in": "r²SCAN", "starting_structure": "a calculated one from the Alexandria database"}, "ground_state": {"method": "r²SCAN", "program": "dft", "energy_above_hull_meV_per_atom": 134, "magnetic_order": "none"}, "notes_on_the_results": {"notes": ["Without the coupling, neither edge is a threefold level that lies clear of the other bands, so no split-off energy is given.", "Spins at the valence edge: the band's two branches lie within 1 meV of each other. Near M they have no splitting that is linear in k, or one with a coefficient under 0.05 eV Å. The fit gives about 0.015, which is too small to be resolved here.", "Spins at the conduction edge: the band's two branches lie within 1 meV of each other. Near Γ they have no splitting that is linear in k, or one with a coefficient under 0.05 eV Å.", "The remaining notes are on the crystal's structure and ground state.", "The crystal lies 134 meV per atom above another structure of this formula, one from the Materials Project in space group P4_2/mnm."]}, "run_times": {"this_property": ["r²SCAN+SOC single point with band energies (9 atoms, 100 k-points, with a search for the band edges over many further k-points): 18 s on 16 vCPUs (Intel Xeon)."]}}